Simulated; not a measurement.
{"formula": "AlNbO4", "space_group": "C2/m", "property": "point defect", "of": {"defect": "Nb on Al's site"}, "method": {"name": "DD-RSH-CAM supercell at one k-point, with the atoms held where r²SCAN left them after a search in PBEsol, and corrected for its size", "program": "VASP 6.6.1, with our DFT code for the band gap and the permittivities, and pydefect 0.10.1 for the correction"}, "notes": ["Charges from +2 to −2 were calculated, in a supercell of 96 atoms whose images lie 10.0 Å apart. There, at one mean-value k-point, away from Γ, VASP relaxed 20 defect structures with PBEsol, and then, with r²SCAN, the best at each charge that the defect held. A relaxation stops, often at its first step in the second functional, once it is predicted to gain under 4 meV more in the first or 8 meV in the second, and that gain is counted. One that runs out of steps may have up to 50 meV left. The size correction (after Kumagai and Oba) uses a static permittivity of 8.0 to 14.4 by axis.", "VASP then ran DD-RSH-CAM on five of the defect's structures and on the perfect cell, with the atoms held. Those are the states that were stable in r²SCAN or might become so, with any other spin that lay lowest in PBEsol but that neither of the two could hold, and the hybrid hasn't tested any other charge. The valence-band top is the perfect cell's highest level, moved by r²SCAN's step from its k-point to the true top, and the gap of 6.2 eV is DD-RSH-CAM's by our DFT code. DD-RSH-CAM's share of exact exchange falls from 100% at short range to 26% at long range, which is the inverse of the crystal's electronic permittivity, and is half way between at 0.3 Å. Where a band edge is made of d levels whose shell isn't full, DD-RSH-CAM's gap can be far too wide: by 1 to 3 eV in the monoxides from MnO to NiO (Liu et al., 2020, J. Phys.: Condens. Matter 32, 015502). In our tests it is 0.7 eV too wide in TiO₂, whose shell is empty, and in LiCoO₂, whose cobalt has no moment, it is 6.5 eV where HSE06 gives 4.2.", "Where Nb has a partly filled d or f shell, its levels are less sure, since its structures and spins come from semilocal functionals, and a hybrid too can misplace such a shell.", "Each charge's spin was chosen at a k-point that splits degenerate levels, and in PBEsol unless another came close there, so a higher one may be the true one. Only the nearest neighbours are listed, so longer bonds may be left out.", "The remaining notes are on the crystal's structure and ground state.", "A crystal with this formula and space group has been made, but this one began from another, predicted structure, and needn't have the same arrangement of atoms.", "In a wide-gap oxide of Ti, V, Nb, Ta, Mo or W, the gap in r²SCAN is typically 0 to 15% below the measured edge of absorption, by our tests."], "caution": "Some of these results are doubtful; see the notes after them.", "values": {"host_band_gap_eV": 6.23, "stable_charges": [2, 1, 0, -1, -2], "transition_levels": [{"charges": "+2/+1", "above_valence_band_eV": 4.3, "below_conduction_band_eV": 1.93}, {"charges": "+1/0", "above_valence_band_eV": 4.7, "below_conduction_band_eV": 1.53}, {"charges": "0/-1", "above_valence_band_eV": 5.11, "below_conduction_band_eV": 1.12}, {"charges": "-1/-2", "above_valence_band_eV": 5.55, "below_conduction_band_eV": 0.68}]}, "structure": {"cell": {"a": 11.828, "b": 3.769, "c": 6.611, "beta": 105.91}, "sites": [["Al", "4i", 0.0994, 0, 0.1814], ["Nb", "4i", 0.1905, 0, 0.7521], ["O", "4i", 0.0624, 0, 0.8778], ["O", "4i", 0.1291, 0, 0.4748], ["O", "4i", 0.2659, 0, 0.1721], ["O", "4i", 0.3651, 0, 0.8056]], "relaxed_in": "r²SCAN", "starting_structure": "a calculated one from the Materials Project"}, "ground_state": {"method": "r²SCAN", "program": "our DFT code", "energy_above_hull_meV_per_atom": 51, "magnetic_order": "none"}, "notes_on_the_results": {"notes": ["As the Fermi level rises through the gap, the defect's charge goes from +2 to +1, then 0, then −1, then −2. (+2/+1) lies 4.30 eV above the valence-band top and 1.93 eV below the conduction-band bottom. (+1/0) lies 4.70 eV above the valence-band top and 1.53 eV below the conduction-band bottom. (0/−1) lies 5.11 eV above the valence-band top and 1.12 eV below the conduction-band bottom. (−1/−2) lies 5.55 eV above the valence-band top and 0.68 eV below the conduction-band bottom.", "Counting from the valence-band top, the study from r²SCAN's energies, in HSE06's gap of 4.7 eV, has (+2/+1) at 3.37 eV; (+1/0) at 3.64 eV; (0/−1) at 3.99 eV; (−1/−2) at 4.56 eV. That puts (+2/+1) 1.30 eV, (+1/0) 1.03 eV, (0/−1) 0.68 eV and (−1/−2) 0.11 eV below HSE06's conduction-band bottom.", "At a charge of +2, it has 6 O at 1.90 to 2.14 Å, where Al had 6 O at 1.84 to 1.99 Å. At a charge of +1, with one unpaired electron and 75% of the atoms' spin on two Nb, it has 6 O at 1.90 to 2.14 Å, where Al had 6 O at 1.84 to 1.99 Å. At a charge of 0, with two unpaired electrons and 86% of the atoms' spin on three Nb, it has 6 O at 2.00 to 2.12 Å, where Al had 6 O at 1.84 to 1.99 Å. At a charge of −1, with one unpaired electron and 79% of the atoms' spin on three Nb, it has 6 O at 2.01 to 2.12 Å, where Al had 6 O at 1.84 to 1.99 Å. At a charge of −2, it has 6 O at 2.03 to 2.15 Å, where Al had 6 O at 1.84 to 1.99 Å.", "At a charge of −2, DD-RSH-CAM leaves a force of 1.2 eV/Å, net of any in the perfect cell, on an atom, so that state might gain up to some tenths of an eV by relaxing.", "In r²SCAN another spin lay about as low at a charge of 0. The hybrid may not have been run with that spin, so such a charge may be more stable than it seems here.", "In the study in r²SCAN, the last electron at a charge of −2 is bound hardly more deeply, if at all, than one that traps itself in the perfect crystal, which gains 0.42 eV with its self-interaction avoided. So it may belong or pass to the host, and that charge may not be stable.", "The remaining notes are on the crystal's structure and ground state.", "The crystal lies 51 meV per atom above another structure of this formula, one from the Materials Project in space group C2/m too but with its atoms arranged differently."], "on_the_method": {"known_error": "This sort of defect wasn't checked systematically, but donors' levels deeper than 0.1 eV were 0.4 eV from measured ones on average, and anion vacancies' 0.2 eV."}}, "run_times": {"this_property": ["Our DFT code, r²SCAN DFPT permittivity and Born charges with their ground state (12 atoms, 72 k-points, further k-points of its own for the field's response): 9 s on 16 vCPUs (AMD EPYC).", "Our DFT code, RPA@r²SCAN dielectric matrix at one q-point with its ground state (12 atoms, 4 k-points, 1,272 empty bands, 150 eV screening cutoff): 21 s on 16 vCPUs (Intel Xeon).", "Our DFT code, DD-RSH-CAM single point (12 atoms, 36 k-points): 22 s on 16 vCPUs (Intel Xeon).", "Our DFT code, DD-RSH-CAM's screened stand-in single point with band energies (12 atoms, 36 k-points, bands at 4 k-points): 47 s on 16 vCPUs (Intel Xeon).", "Our DFT code, r²SCAN single point (12 atoms, 72 k-points): 9 s on 4 vCPUs (AMD EPYC).", "Our DFT code, HSE06 single point with band energies (12 atoms, 36 k-points, bands at 4 k-points): 29 s on 16 vCPUs (AMD EPYC).", "Our DFT code, r²SCAN single point with band energies (12 atoms, 128 k-points, bands at 4 k-points): 12 s on 4 vCPUs (AMD EPYC).", "Our DFT code, r²SCAN DFPT Γ-point phonons, permittivity and Born charges with their ground state (12 atoms, 72 k-points, further k-points of its own for the field's response): 18 s on 16 vCPUs (AMD EPYC).", "pydefect, finite-size charge corrections, 22 runs: 2 to 4 s each on 4 vCPUs, summing to 57 s.", "Its runs, timed or not, include those on the perfect crystal, and the semilocal search for the defect's structures."]}}